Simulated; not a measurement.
{"film": "amorphous In–Ga–Zn oxide (In:Ga:Zn = 1:2:1)", "defect": "a doubly ionised oxygen vacancy", "series": "Oxygen vacancies in whole cells of amorphous In–Ga–Zn oxides, from film to film", "method": "Plane-wave PAW DFT in our DFT code, at the one k-point (¼, ¼, ¼) and at the film's own fixed lattice. r²SCAN found the structures, with the middle of a smooth cutoff at 330 eV in the searches and then at 540 eV. HSE06, DD-PBE0 and HISS are single points at those structures, at 510 eV. DD-PBE0 has 1/ε∞ = 0.287 of exact exchange, by the film's calculated ε∞, and HISS is a double range-separated hybrid. An even number of electrons was relaxed without spin, and then tested for a lower magnetic state in r²SCAN, but not in the hybrids. \"HSE06, relaxed\" has each structure converged again in HSE06. The search alone was at the k-point (½, ½, ½). A site is named by the metals about its O in the perfect film. A vacancy's site is the O's place that is left over when all O are matched to those by the least movement. The vacancy was relaxed at every O, and again with each near O halfway into it. Further starts came from a learned potential, which relaxed nine hard shakes at every O, and annealed the 16 lowest sites for 16 ps at up to 900 K. The neutral vacancy was relaxed at every O and about the lowest ionised forms, with metals drawn together, but had no anneal of its own, which may raise the level. A neutral form counts only if it keeps its electrons, though one that gives them to the conduction band may lie lower. A minimum or a hop wasn't kept if its atoms that move over 0.5 Å (16 or more, for a neutral form) form a chain across the cell, and so join their own images. A glass can relax for good when it's disturbed. So at low or limiting minima the defect was undone and the film relaxed, and any gain of over 0.05 eV was added back there, and at each minimum that is nearer to that film than to the first. That test can miss a gain, so a low site may still owe some of its depth to one. It can also find a gain that a form hadn't taken, which puts that form too high. A vacancy's O was put back in its own place and in other holes, 24 of them for the lowest sites. A minimum's chain across the cell was counted from the first film. But once the search had ended, up to two refused minima of charge +2 were tested further, if they lay over 0.05 eV under the lowest and had no chain as counted from a film that had relaxed for good. Each was kept if it stayed that low after more tests for a gain, and also after allowing for its change against plain vacancies in a cell four times as large. A gain that those tests found was also added back at any kept minimum that is nearer to its film than to every earlier one. The table's energies are r²SCAN single points at 540 eV on the search's structures. An O's lowest minimum may also be one that the search for hops came upon, and the low sites were searched hardest. The cell's lowest were relaxed again at 540 eV. A linear fit of ours, of the hybrids' energies to interatomic distances, then picked any further minima of charge +2 that a hybrid might put under the lowest, and up to three of those were converged too. One was passed over if it lay in another relaxed film, or if its own or a neighbour's undoing showed a gain in r²SCAN, or by that fit one of over half its depth in a hybrid. No value is the fit's. A formation energy has the Fermi level at the same method's conduction edge, with the atoms at rest, counts O from ½O₂ and H from ½H₂, and has Kumagai and Oba's correction for a charge's images, as the mean over the cell's converged structures at that charge. The level is the Fermi level at which the lowest forms that were found at the two charges tie, wherever they lie in the cell. It's counted from that edge, so one in the gap is negative. Lengths, charges and harmonic wavenumbers are r²SCAN's. In, Ga and Zn count as bonded to O within 2.65, 2.35 and 2.5 Å, and to H within 2.45, 2.2 and 2.25. A bond to O is broken or made if it passes that by 0.15 Å on both sides.", "film's_making": "The film is modelled by 8 cubic, periodic and stoichiometric cells of 171 atoms, with no surface and no hydrogen of their own. A learned potential cooled each from a melt, at 10 K/ps from 1,900 to 700 K, at no pressure. r²SCAN relaxed the cells to zero pressure, though a cube keeps a shear stress of about 1 GPa, and aged them: it put a vacancy (neutral, and +2) or a proton at each O, or a hydride beside each metal atom, relaxed, undid that and relaxed again, and kept any form that was over 0.04 eV lower with no O–O or metal–metal bond. A wider search can still find lower ones. A sputtered or ALD film isn't made so, and its structure may differ.", "known_errors": "In six cells of different compositions, r²SCAN's search for the ionised vacancy went on with more starts at every O, about 65% more hops and a longer anneal at 1,000 K, which lowered the lowest site in two, by 0.05 and 0.15 eV (2 and 10% of the long-range barrier). None of those cells was of lowered density. A minimum that is nearer to several relaxed films than to the first takes the greatest of their gains, which may be too much. At the search's own sites every method takes r²SCAN's gain, which the lowest has in about a third of the cells. Some of a site's depth in a hybrid may be a gain of the film's that r²SCAN lacks. The remaining tests were of defects at single sites in such films. Forms in five compositions were relaxed again in cells eight times as large, in r²SCAN at the lower cutoff and with no new search. Some bare vacancies then gave their electrons to the band, and fell by 0.4 to 1.5 eV (30% of r²SCAN's gap or more), so the small cell can hold forms that a film wouldn't. They were all three neutral ones whose filled level lay within 0.3 eV of the conduction edge, three of 13 from there to 0.7, and seven of nine at +1 within 0.6, but none of 13 deeper forms. With electrons kept at the defect, 39 levels moved by 0.05 eV (root mean square; 4% of that gap), and 81 formation energies by 0.06, but 20 others, in which more than five atoms move over 0.5 Å, by 0.18 (15%). At the same structures, 16 r²SCAN levels differed in VASP by 0.04 eV, and 40 formation energies by 0.07 (root mean squares; 3 and 5% of the gap). From each method's conduction edge, 29 levels lay on average 0.57 eV higher in r²SCAN than in the RPA with G₀W₀'s edge, and 0.40 higher in HSE06 (19 and 14% of G₀W₀'s gap). DD-PBE0's and HISS's differed from the RPA's by 2 and 5% of it (root mean squares), though their gaps are 17% wider.", "lab_check": "We found no measured thermodynamic level or formation energy of this defect in an amorphous film, so those and their trends with composition are unchecked. In crystalline ZnO, each method makes the vacancy deep, with no stable +1 charge, as is observed. Its filled level's depth there was 32% (1.0 eV) less than its absorption peak's energy in HSE06, which misses our bar of 0.8 eV, and 9 to 11% less in DD-PBE0 and HISS. With no bar set, 53 neutral vacancies' filled levels in amorphous InGaZnO₄ were compared with the mean optical depths of states in two sorts of transistor, which were put down to vacancies only by comparison with DFT. On average HSE06's were 17 and 31% too shallow, DD-PBE0's 36 and 13% too deep, and HISS's within 15%. HSE06's gap of amorphous InGaZnO₄ is 21% under measured ones, and DD-PBE0's and HISS's are 8 to 9% over.", "cell": {"name": "cell 4", "atoms": "In18 Ga36 Zn18 O99", "side_Å": 12.97, "film's_density_g/cm³": 5.66, "defects_per_cm³": "5e+20"}, "table_in_r²SCAN": {"columns": "the O that was taken out and its metals; after a plain relaxation, the O whose place is vacant, the furthest move of an atom in Å and the energy; and the energy of the lowest minimum that was found with the first O's place vacant. Energies are in eV, over the table's lowest.", "rows": ["72 GaZn2 72 1.1 2.21 1.62", "73 In2GaZn 83 1.8 1.61 1.74", "74 InGa2Zn 74 0.8 1.40 1.36", "75 Ga2Zn 75 0.9 3.94 3.74", "76 GaZn2 76 0.7 1.96 1.38", "77 In2Zn2 77 0.9 2.94 2.94", "78 Zn4 78 1.0 2.99 2.99", "79 InGaZn2 79 0.8 3.29 3.26", "80 InGa2 80 0.6 1.45 1.45", "81 In3Ga 81 1.8 1.80 1.63", "82 GaZn2 82 1.8 2.76 2.66", "83 InGa2 107 2.0 0.92 0.66", "84 Ga3 84 1.1 3.31 3.31", "85 In3Ga 85 0.6 3.02 2.22", "86 In2Ga 86 0.9 2.60 2.58", "87 Ga3 87 0.9 2.98 2.98", "88 Ga2Zn 88 1.2 2.24 2.24", "89 In2Zn 89 0.9 2.07 2.04", "90 GaZn3 90 1.2 1.46 1.09", "91 In2Ga 91 1.4 2.06 2.06", "92 Ga3Zn 92 0.8 0.97 0.80", "93 InGaZn2 93 0.4 1.06 1.06", "94 Ga3 94 1.1 1.37 1.37", "95 In2Zn2 95 1.0 1.98 1.98", "96 InGa2 96 1.3 2.40 2.38", "97 In2GaZn 97 1.2 2.71 2.71", "98 Ga3 98 1.0 3.09 2.57", "99 Ga2 99 0.9 3.22 3.22", "100 InGa2 145 2.6 1.68 2.91", "101 InGa2 101 1.4 1.88 0.80", "102 Ga2Zn 102 0.9 3.50 2.37", "103 InGaZn 103 0.6 3.43 2.77", "104 InGaZn2 104 1.4 3.28 3.28", "105 InGa2 105 0.7 4.61 4.39", "106 InGa2 106 1.1 1.32 1.32", "107 In3Ga 107 0.7 0.92 0.92", "108 InGa2 108 1.0 1.72 1.07", "109 Ga2Zn 146 1.8 2.40 2.43", "110 In3Ga 110 0.7 2.94 2.87", "111 In2Ga2 111 1.0 2.14 2.14", "112 InGa2 163 2.0 0.96 1.61", "113 Ga2Zn 113 1.4 3.02 3.02", "114 Ga2Zn2 114 0.6 3.60 3.60", "115 GaZn2 115 1.1 2.26 2.26", "116 In2Ga 80 2.1 1.76 2.62", "117 Ga2Zn 117 0.7 3.70 3.70", "118 InGa2Zn 118 0.6 2.48 2.23", "119 InGa2Zn 119 1.1 1.41 1.38", "120 In4 107 2.7 0.92 2.73", "121 In2GaZn 121 0.6 3.06 2.91", "122 Ga2Zn 122 1.3 2.88 2.88", "123 In3Zn 123 1.0 2.63 2.63", "124 InGaZn 124 1.5 1.83 1.83", "125 Ga2Zn 125 1.3 2.51 2.13", "126 InGa2 126 0.9 2.09 0.74", "127 InGaZn 127 0.6 2.74 2.40", "128 Ga2Zn 128 0.8 2.93 2.67", "129 InGa2 129 0.6 3.56 3.56", "130 In2GaZn 107 2.4 0.92 1.84", "131 Ga2Zn 72 1.5 2.07 2.49", "133 In2Zn 133 0.7 3.39 2.44", "134 Ga2Zn 134 0.7 1.24 1.17", "135 InGa2 135 0.8 1.93 1.92", "136 InGa2 136 1.0 2.88 2.88", "137 Ga2Zn 137 0.8 3.72 3.70", "138 Ga2Zn 138 1.4 0.76 0.76", "139 Ga3 139 1.4 2.36 2.32", "140 InGa2 140 1.0 2.14 1.10", "141 InGa2Zn 141 1.0 1.25 1.25", "142 Ga2Zn 142 1.1 2.00 1.65", "143 InGa2 143 1.0 0.00 0.00", "144 In2GaZn 163 2.1 0.94 1.53", "145 InZn2 145 0.8 1.64 1.40", "146 In3Ga 107 2.1 0.92 1.21", "147 In2GaZn 147 0.8 2.96 2.96", "148 Ga2Zn2 148 1.2 2.33 2.33", "149 In2Ga2 149 1.2 2.64 2.62", "150 InGa2 150 1.1 2.93 2.22", "151 Ga3 151 1.0 4.53 3.86", "152 In2Zn 152 0.5 1.92 1.90", "153 Ga2Zn 153 1.4 0.60 0.60", "154 Ga2Zn 154 0.5 2.36 2.36", "155 InGa2 155 1.0 2.35 2.35", "156 In3Ga 156 0.5 3.06 2.84", "157 InGaZn 157 1.5 2.79 2.79", "158 InGaZn 158 0.9 2.74 2.14", "159 InGaZn 159 1.2 2.16 2.16", "160 Ga3 160 0.7 3.66 2.93", "161 In2GaZn 161 0.9 2.05 2.05", "162 In2Ga 162 1.0 1.88 1.88", "163 In2GaZn 163 0.8 0.96 0.94", "164 In2Ga 80 2.7 1.45 none", "165 InGa2Zn 134 2.2 1.24 none", "166 InGa2 166 0.8 3.73 3.73", "167 InGa2 167 0.7 1.90 1.80", "168 Ga2Zn 80 2.2 1.45 none", "169 Ga3 92 2.5 0.80 2.32", "170 In2Ga 126 1.6 2.05 none"], "after_a_plain_relaxation": {"mean_eV": 2.25, "standard_deviation_eV": 0.93, "mean_by_metals_eV": {"InGa2Zn": "1.56 at 5 sites", "In2GaZn": "1.90 at 8 sites", "In2Ga": "1.97 at 6 sites", "In3Ga": "2.11 at 6 sites", "InGa2": "2.13 at 19 sites", "GaZn2": "2.30 at 4 sites", "Ga2Zn": "2.43 at 17 sites", "In2Zn": "2.46 at 3 sites", "InGaZn2": "2.54 at 3 sites", "InGaZn": "2.61 at 6 sites", "Ga3": "2.76 at 8 sites"}}}, "O_whose_plain_relaxation_failed_or_spanned_the_cell": {"Ga2Zn": 1}, "cell's_gap_eV": {"r²SCAN": 1.41, "HSE06": 2.56, "DD-PBE0": 3.64, "HISS": 3.5, "HSE06, relaxed": 2.61}, "lowest_at_charge_+2": [{"site": "O 143 (InGa2)", "its_metals_in_the_perfect_film_(and_how_many_O_each_has)": "Ga at 1.87 Å (5 O), Ga at 1.90 Å (5 O), In at 2.11 Å (6 O)", "film's_change": {"furthest_move": "Ga by 0.98 Å", "move_over_0.5_Å": "1 Ga, 1 Zn and 1 O", "bonds_broken": "1 Zn–O", "bonds_made": "1 Ga–O and 1 Zn–O"}, "atoms_within_3.5_Å_xyz": "O -0.16 0.99 1.76; In 1.73 -1.21 -0.47; Ga -1.83 0.27 1.21; O -2.26 -0.18 -0.56; O 0.93 -0.01 -2.19; O -0.21 2.68 -0.61; Ga 0.43 1.84 -2.13; O 0.39 -2.54 -1.30; O 2.96 0.18 0.53; In 0.38 3.04 1.40; Ga 0.61 0.34 3.31; Zn -0.03 -1.67 -2.96; O -2.40 -1.22 2.16", "formation_energy_eV": {"r²SCAN": 1.82, "HSE06": 2.05, "DD-PBE0": 2.99, "HISS": 3.08, "HSE06, relaxed": 2.11}}, {"site": "O 143 (InGa2)", "its_metals_in_the_perfect_film_(and_how_many_O_each_has)": "Ga at 1.87 Å (5 O), Ga at 1.90 Å (5 O), In at 2.11 Å (6 O)", "film's_change": {"furthest_move": "Ga by 1.19 Å", "move_over_0.5_Å": "2 Ga, 1 Zn, 2 O and 1 In", "bonds_broken": "1 Ga–O and 2 Zn–O", "bonds_made": "1 In–O, 2 Ga–O and 1 Zn–O"}, "atoms_within_3.5_Å_xyz": "O -0.13 1.03 1.79; In 1.65 -1.17 -0.44; Ga -1.80 0.30 1.21; O -2.11 -0.12 -0.58; O 0.86 0.02 -2.18; O -0.23 2.71 -0.59; Ga 0.41 1.88 -2.11; O 0.35 -2.52 -1.29; O 2.92 0.20 0.56; Zn -0.04 -1.68 -2.97; In 0.38 3.08 1.41; Ga 0.62 0.37 3.34; O -2.36 -1.19 2.16; Ga -2.89 -1.82 -0.63", "formation_energy_eV": {"r²SCAN": 1.89, "HSE06": 2.18, "DD-PBE0": 3.13, "HISS": 3.24, "HSE06, relaxed": 2.24}}], "lowest_at_charge_0,_from_217_starts": [{"site": "O 126 (InGa2)", "trapped_electrons": {"of_the_highest_filled_level": "In with 4 O has 21% (and gains 0.61 e), Ga with 4 O has 15% (and gains 0.41 e)", "closest_of_those_metals": "In–Ga at 2.77 Å, against 3.32 in the perfect film"}, "film's_change": {"furthest_move": "O by 1.09 Å", "move_over_0.5_Å": "2 O, 1 Ga and 2 Zn", "bonds_broken": "2 Ga–O and 2 Zn–O", "bonds_made": "1 In–O, 3 Ga–O and 1 Zn–O"}, "atoms_within_3.5_Å_xyz": "Ga 0.94 -0.85 0.80; O 0.32 -1.37 -1.12; In 0.83 1.52 -0.63; Ga -1.49 -1.23 -1.31; O -2.51 0.06 -0.45; O 0.20 -0.50 2.67; O 0.57 2.44 1.43; O 0.59 -2.70 1.21; O 0.16 1.34 -2.76; O 2.70 -1.10 1.38", "formation_energy_eV": {"r²SCAN": 2.74, "HSE06": 2.67, "DD-PBE0": 2.79, "HISS": 3.33, "HSE06, relaxed": 2.66}}, {"site": "O 126 (InGa2)", "trapped_electrons": {"of_the_highest_filled_level": "Ga with 3 O has 20% (and gains 0.61 e), In with 3 O has 16% (and gains 0.55 e)", "closest_of_those_metals": "Ga–In at 2.55 Å, against 3.32 in the perfect film"}, "film's_change": {"furthest_move": "O by 0.92 Å", "move_over_0.5_Å": "3 O, 1 In and 2 Zn", "bonds_broken": "1 In–O, 1 Ga–O and 2 Zn–O", "bonds_made": "1 Ga–O and 1 Zn–O"}, "atoms_within_3.5_Å_xyz": "In 0.91 1.13 -0.50; Ga 1.05 -0.78 1.20; O 0.30 -1.04 -1.94; Ga -1.48 -1.30 -1.43; O -2.41 0.00 -0.48; O 0.60 2.46 1.25; O 0.57 -2.60 1.01; O 0.10 1.59 -2.38; O 0.25 -0.56 2.92; O 2.79 -1.14 1.60", "formation_energy_eV": {"r²SCAN": 2.85, "HSE06": 2.72, "DD-PBE0": 2.81, "HISS": 3.22, "HSE06, relaxed": 2.73}}], "level_(+2/0)_from_the_conduction_edge_eV": {"r²SCAN": 0.46, "HSE06": 0.31, "DD-PBE0": -0.1, "HISS": 0.07, "HSE06, relaxed": 0.28}, "methods_agree_on_its_sign": false, "notes": ["The defect was undone at 37 minima of charge +2, and gains of up to 0.37 eV were added back at 17 of all 467."], "run_times": ["rough r²SCAN relaxations of a search, in our DFT code, 68 runs (170 atoms): 67 to 695 s each on 8 vCPUs (AMD EPYC, Intel Xeon).", "rough r²SCAN relaxations of a search, in our DFT code, 51 runs (170 to 171 atoms): 11 to 150 s each on one H200.", "rough r²SCAN relaxations of a search, in our DFT code, 4 runs (170 atoms): 34 to 42 s each on one H100.", "relaxations with a learned potential, and not DFT, 2 runs (170 atoms): 110 to 113 s each on one shared H100.", "anneals by molecular dynamics, and relaxations with a learned potential, and not DFT, 2 runs (170 atoms): 289 to 354 s each on one shared H100.", "r²SCAN single points at the search's sites, with the search for lower states, in our DFT code, 7 runs (170 atoms): 16 to 125 s each on one H200.", "r²SCAN relaxation and single point, in our DFT code, 11 runs (170 to 171 atoms): 12 to 23 s each on one H200.", "single points in HSE06, DD-PBE0, HISS, with the search for lower states, in our DFT code, 16 runs (170 to 171 atoms): 37 to 73 s each on one H200.", "HSE06 relaxation and single point, in our DFT code, 10 runs (170 to 171 atoms): 21 to 34 s each on one H200.", "single points in r²SCAN, HSE06, DD-PBE0, HISS, with the search for lower states, in our DFT code (171 atoms): 143 s on one H200.", "single points in HSE06, with the search for lower states, in our DFT code (171 atoms): 35 s on one H200.", "single points in HSE06, DD-PBE0, HISS, with the search for lower states, in our DFT code (170 atoms): 50 s on one H100.", "the whole cell's rough r²SCAN force constants, by finite differences, in our DFT code, 12 runs (170 atoms): 113 to 166 s each on one H200.", "HSE06 relaxation and single point, in our DFT code (170 atoms): 30 s on one H100.", "r²SCAN saddle search and single point, in our DFT code (170 atoms): 17 s on one H100.", "HSE06 saddle search and single point, in our DFT code, 6 runs (170 atoms): 27 to 66 s each on one H200.", "r²SCAN saddle search and single point, in our DFT code, 5 runs (170 atoms): 13 to 17 s each on one H200.", "the molecule O₂ in each method, in our DFT code (2 atoms): 88 s on one H200."]}